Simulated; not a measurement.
{"formula": "Ba2Pd7ZnP3", "space_group": "I-4m2", "property": "plasma frequency and Fermi velocity", "method": {"name": "r²SCAN", "program": "The DFT code and BoltzTraP2 26.3.1", "known_error": "In our tests on 28 metals, its plasma frequencies missed the measured ones by 13% in the median and were mostly too high, most of all in the magnets Fe and FeSn, at 1.7 and 2.6 times the measured."}, "notes": ["BoltzTraP2 interpolated the bands from 1380 irreducible k-points. The sums over the Fermi surface are at 300 K, without spin–orbit coupling. The plasma frequency is Drude's, unscreened. All electrons are taken to have one mean free path λ, which isn't calculated. Correlations that make electrons heavier are left out."], "values": {"plasma_frequency_eV": 3.43, "rms_fermi_velocity_1e5_m_per_s": 4.33, "resistivity_times_mean_free_path_1e-16_ohm_m2": 19.3, "lowest_plasma_frequency_eV": 1.76, "highest_plasma_frequency_eV": 4.01, "resistivity_times_mean_free_path_along_best_axis_1e-16_ohm_m2": 14.5, "resistivity_times_mean_free_path_along_worst_axis_1e-16_ohm_m2": 57.7}, "structure": {"cell": {"a": 4.29, "c": 26.22}, "sites": [["Ba", "4e", 0, 0, 0.3394], ["Pd", "2a", 0, 0, 0], ["Pd", "4e", 0, 0, 0.2063], ["Pd", "4f", 0, 0.5, 0.0631], ["Pd", "4f", 0, 0.5, 0.5635], ["Zn", "2b", 0, 0, 0.5], ["P", "2c", 0, 0.5, 0.25], ["P", "4e", 0, 0, 0.1089]], "relaxed_in": "r²SCAN", "starting_structure": "a calculated one, made by putting other elements into a structure from the Materials Project or the Crystallography Open Database and relaxing it with the learned potential PET-OMat"}, "ground_state": {"method": "r²SCAN", "program": "dft", "energy_above_hull_meV_per_atom": 46, "magnetic_order": "none"}, "notes_on_the_results": {"notes": ["The plasma frequency is 4.01 eV in the ab plane and 1.76 along c, with a root mean square of 3.43. On their own k-mesh, these sums have 0.45 states per eV and atom at the Fermi level.", "The resistivity times λ is 14.5 × 10⁻¹⁶ Ω m² in the ab plane and 57.7 along c, with a harmonic mean of 19.3."]}, "run_times": {"this_property": ["r²SCAN single point with band energies, 10 runs (13 atoms, 243 k-points): from 16 s (bands at 45 k-points) to 2.6 min (bands at 320 k-points) on 16 vCPUs, summing to 9.3 min.", "BoltzTraP2, band interpolation and Boltzmann transport, 5 runs (13 atoms, 10 bands): from 3 s (45 irreducible k-points) to 15 s (1,380 irreducible k-points) on 4 vCPUs (AMD EPYC), summing to 33 s.", "Together these used 2.5 vCPU-hours."]}}